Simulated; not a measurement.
{"formula": "C9H14N2O2", "space_group": "P2_1", "property": "orbital make-up of the electronic states", "method": {"name": "r²SCAN+rVV10, with Löwdin's projections of the states", "program": "our DFT code", "known_error": "In our tests on 61 crystals, our DFT code and VASP agreed within 0.05 eV on a centre and 1 point on a share nine times in ten, but another choice of orbitals often changes a share by 10 to 60% of itself, and typically moves a centre by 0.1 eV, or by 0.3 for an early metal's d and 0.7 for a metal's p."}, "notes": ["Our DFT code projects the states on free atoms' orbitals, made orthogonal by Löwdin's method, and our own script averages over energy, so counts and shares are approximate.", "A shell's centre is the mean energy of the middle 80% of its filled states, over all its element's atoms, and its marks are the means around their 10% and 90% points. Its count includes its share of the bonds, so a formally empty shell has one too.", "Energies are from the valence-band top, and states are counted down to −12 eV. A shell may have gaps between its marks, so its centre is a mean and needn't be a level. Weight in a distant band can pull a mark far out, and the centre too.", "The shares of the highest filled and the lowest empty state are means over any states that are degenerate with them. Those within 0.3 eV can differ, since a flatter band nearby can outweigh that state.", "The rest of the states lies in shells that aren't named, such as most elements' outer s, or in no orbital, as between the atoms.", "The remaining notes are on the crystal's structure and ground state.", "In a crystal of molecules, the gap in r²SCAN+rVV10 was typically 35 to 45% narrower than by G₀W₀ in our tests."], "caution": "Some of these results are doubtful; see the notes after them.", "structure": {"cell": {"a": 6.555, "b": 9.877, "c": 6.751, "beta": 92.85}, "sites": [["C", "2a", -0.0007, 0, 0.308], ["C", "2a", 0.0037, 0.2178, 0.1397], ["C", "2a", 0.1268, 0.7294, 0.6807], ["C", "2a", 0.1893, 0.5823, 0.6441], ["C", "2a", 0.1591, 0.3296, 0.114], ["C", "2a", 0.2678, 0.0473, 0.0773], ["C", "2a", 0.3031, 0.1314, 0.7316], ["C", "2a", 0.3658, 0.1538, 0.9514], ["C", "2a", 0.4055, 0.2312, 0.5965], ["H", "2a", 0.0367, 0.4023, 0.7607], ["H", "2a", 0.0333, 0.7687, 0.5552], ["H", "2a", 0.0952, 0.7141, 0.997], ["H", "2a", 0.0994, 0.9817, 0.4395], ["H", "2a", 0.1364, 0.1357, 0.7121], ["H", "2a", 0.2325, 0.5637, 0.4927], ["H", "2a", 0.256, 0.7973, 0.7086], ["H", "2a", 0.3179, 0.554, 0.745], ["H", "2a", 0.3476, 0.0277, 0.6961], ["H", "2a", 0.3484, 0.3339, 0.6145], ["H", "2a", 0.3789, 0.2027, 0.4412], ["H", "2a", 0.4365, 0.3611, 0.9954], ["H", "2a", 0.4299, 0.7343, 0.3702], ["H", "2a", 0.4689, 0.6376, 0.0315], ["O", "2a", 0.1307, 0.4463, 0.1703], ["O", "2a", 0.3375, 0.9308, 0.0925], ["N", "2a", 0.1047, 0.0868, 0.1707], ["N", "2a", 0.3264, 0.2902, 0.0221]], "relaxed_in": "r²SCAN+rVV10", "starting_structure": "a measured one from the Crystallography Open Database"}, "values": {"filled_shells": {"C 2p": {"electrons_per_atom": 2.7, "centre_eV": -4.94, "lower_mark_eV": -9.0, "upper_mark_eV": -2.6}, "H 1s": {"electrons_per_atom": 0.7, "centre_eV": -5.1, "lower_mark_eV": -10.0, "upper_mark_eV": -2.4}, "O 2p": {"electrons_per_atom": 4.7, "centre_eV": -2.8, "lower_mark_eV": -6.4, "upper_mark_eV": -0.3}, "N 2p": {"electrons_per_atom": 3.6, "centre_eV": -5.02, "lower_mark_eV": -10.3, "upper_mark_eV": -0.4}}, "shares_within_0.3_eV_of_the_valence_band_top_percent": {"O 2p": 49, "N 2p": 29, "C 2p": 12, "H 1s": 7, "the rest": 3}, "shares_within_0.3_eV_of_the_conduction_band_bottom_percent": {"C 2p": 47, "O 2p": 18, "H 1s": 13, "N 2p": 12, "the rest": 11}, "shares_of_the_highest_filled_state_percent": {"O 2p": 44, "N 2p": 36, "C 2p": 10, "H 1s": 7, "the rest": 2}, "shares_of_the_lowest_empty_state_percent": {"C 2p": 46, "O 2p": 17, "H 1s": 13, "N 2p": 12, "the rest": 12}}, "ground_state": {"method": "r²SCAN+rVV10", "program": "our DFT code", "energy_above_hull_meV_per_atom": 121, "magnetic_order": "none"}, "notes_on_the_results": {"notes": ["What a shell has below the lowest energy that is counted, as in the 2s bands of N, O and F, is left out, so its count can be short. That limit may run through a band here, so the marks and centres of H 1s and N 2p may depend on it.", "The remaining notes are on the crystal's structure and ground state.", "Its volume ends 9% smaller than in the measured structure from which it began. The calculation leaves out thermal and zero-point expansion."]}, "run_times": {"this_property": ["Our DFT code, r²SCAN+rVV10 single point with density of states (54 atoms, 48 k-points, 486-point k-mesh for the density of states): 3.9 min on 16 vCPUs (Intel Xeon)."]}}